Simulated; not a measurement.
{"formula": "YSbO4", "space_group": "P2_1/c", "property": "lattice thermal conductivity", "of": {"temperature_K": 300}, "method": {"name": "the phonons' Boltzmann equation by relaxation times, with three-phonon and isotope scattering, and wave-like tunnelling between branches, on forces from r²SCAN", "program": "The DFT code and phono3py 4.13, with our own scripts for the force constants", "known_error": "In our tests near 300 K, some in PBEsol, crystals that were too anharmonic for this method or had imaginary modes came out at 0.3 to 4 times the measured value."}, "notes": ["The crystal is taken as perfectly ordered, and any mixing of its elements on one kind of site, as in a solid solution, would usually lower the conductivity, and greatly if their masses differ widely.", "Wavevectors q are in the reciprocal axes of the conventional cell.", "The values leave out spin–orbit coupling.", "The remaining notes are on the crystal's structure and ground state.", "The gap in r²SCAN is typically 20 to 30% too narrow, by our tests."], "caution": "Some of these results are doubtful; see the notes after them.", "values": {"conductivity_W_per_m_K": null}, "structure": {"cell": {"a": 7.585, "b": 5.345, "c": 7.482, "beta": 98.85}, "sites": [["Y", "4e", 0.1457, 0.2253, 0.3903], ["Sb", "4e", 0.3368, 0.7313, 0.1935], ["O", "4e", 0.1144, 0.5237, 0.1745], ["O", "4e", 0.1776, 0.0095, 0.1203], ["O", "4e", 0.3304, 0.6213, 0.9395], ["O", "4e", 0.4338, 0.0929, 0.8068]], "relaxed_in": "r²SCAN", "starting_structure": "a calculated one from the Alexandria database"}, "ground_state": {"method": "r²SCAN", "program": "dft", "energy_above_hull_meV_per_atom": 0, "magnetic_order": "none"}, "notes_on_the_results": {"notes": ["The conductivity isn't settled, since the fitted force constants give imaginary phonons, among them one of 14i cm⁻¹ at q = (1/3, 0, 0) (in the Brillouin zone of P2_1/c), moving the atoms mostly along b, with 42% of its kinetic energy on Sb, 33% on Y and 25% on O, so the crystal may be unstable at 0 K in this method, though the error from the fit or the k-points can be as large in a soft mode.", "With the imaginary modes simply left out, phono3py gives 5.7 W/(m K) at 300 K, as a mean over directions, with principal values from 4.1 to 6.8. That is by relaxation times and tunnelling, and without four-phonon scattering. It may be far off, and counts as no value. In our test in DFT, five real crystals with modes of up to 110i cm⁻¹ came out at 0.3 to 1.9 times their measured conductivities.", "Its harmonic spectrum, by frozen waves, leaves it unsettled whether any mode is imaginary. The lowest came out at 10i cm⁻¹ at q = (1/3, 0, 0)."]}, "run_times": {"this_property": ["Drawing of randomly displaced supercells: 3 s on 4 vCPUs (AMD EPYC).", "r²SCAN single point, 74 runs: from 6 s (72 atoms, 4 k-points) to 34 s (120 atoms, 2×2×2 k-mesh) on 16 vCPUs, summing to 18 min.", "r²SCAN DFPT permittivity and Born charges with their ground state (24 atoms, 32 k-points, further k-points of its own for the field's response): 20 s on 16 vCPUs (AMD EPYC).", "phono3py, harmonic phonons, after a fit of force constants to given forces (24 atoms, 225 q-points): 2.9 min on 16 vCPUs (Intel Xeon).", "phono3py, phonon Boltzmann transport by relaxation times with three-phonon scattering, after a fit of force constants to given forces (24 atoms, 225 q-points): 4.9 min on 16 vCPUs (Intel Xeon).", "Together these used 7.1 vCPU-hours."]}}